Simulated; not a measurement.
{"formula": "Na2Zn3Cl8", "space_group": "R-3m", "property": "spin–orbit splittings at the band edges", "method": {"name": "r²SCAN with spin–orbit coupling", "program": "dft", "known_error": "In our tests on 11 semiconductors with no atom heavier than tellurium, r²SCAN's split-off energies were typically 5% under the measured ones (in Carrier and Wei, arXiv:cond-mat/0403409), while its gaps are usually too narrow, and its spin splittings have had only one test against measurement (Sakano et al., arXiv:1205.3005)."}, "notes": ["The bands, and so the gap, were made self-consistent with spin–orbit coupling, with no atom moved.", "The crystal has an inversion, which with time reversal keeps every level twofold, so no band's spins are split.", "The remaining notes are on the crystal's structure and ground state.", "The gap of a halide in r²SCAN is typically 25 to 35% too narrow, by our tests."], "structure": {"cell": {"a": 7.226, "c": 19.447}, "sites": [["Na", "6c", 0, 0, 0.3406], ["Zn", "9d", 0.5, 0, 0.5], ["Cl", "6c", 0, 0, 0.0964], ["Cl", "18h", 0.1588, 0.8412, 0.2374]], "relaxed_in": "r²SCAN", "starting_structure": "a calculated one from the Open Quantum Materials Database"}, "values": {"r²SCAN_gap_without_the_coupling_eV": 4.69, "r²SCAN_gap_with_the_coupling_eV": 4.68, "valence_top_at": "Γ", "conduction_bottom_at": "Γ", "valence_spin_splitting_meV": 0, "valence_spin_splitting_coefficient_α_eV_Å": 0, "conduction_spin_splitting_meV": 0, "conduction_spin_splitting_coefficient_α_eV_Å": 0}, "ground_state": {"method": "r²SCAN", "program": "dft", "energy_above_hull_meV_per_atom": 44, "magnetic_order": "none"}, "notes_on_the_results": {"notes": ["Without the coupling, neither edge is a threefold level that lies clear of the other bands, so no split-off energy is given."]}, "run_times": {"this_property": ["r²SCAN+SOC single point with band energies (13 atoms, 50 k-points, with a search for the band edges over many further k-points): 12 s on 16 vCPUs (Intel Xeon)."]}}